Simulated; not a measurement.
{"formula": "Ca6ZnIn5", "space_group": "Cmmm", "property": "Bader charges", "method": {"name": "r²SCAN, with Bader's analysis of the density", "program": "our DFT code", "known_error": "In our tests on over 100 crystals, our DFT code's and VASP's mean charges of an element differed by 0.01 e in the median, and by about 0.3 e at most, in perchlorates, where our DFT code's match a calculation with all the electrons."}, "notes": ["Sites are numbered by element in the order of the structure's list, and are given only where an element's atoms differ by 0.05 e or more.", "A Bader charge is not an oxidation state: in a salt it's usually smaller, and in an alloy it also counts how the atoms share the space.", "Our own script averages the atoms' charges, and gives any maximum of the density on a bond between two like atoms of a non-metal or metalloid to those atoms.", "Electrons between the atoms, as in an electride, count as an atom's unless the density has a maximum there."], "values": {"mean_charges_e": {"Ca": 1.31, "Zn": -1.12, "In": -1.34}, "charges_of_unlike_sites_e": {"In1": -1.44, "In2": -1.38, "In3": -1.26}, "mean_basin_volumes_Å3": {"Ca": 15.6, "Zn": 33.8, "In": 41.1}}, "structure": {"cell": {"a": 5.373, "b": 16.125, "c": 7.678}, "sites": [["Ca", "4k", 0, 0, 0.2427], ["Ca", "8n", 0, 0.3367, 0.2465], ["Zn", "2b", 0.5, 0, 0], ["In", "2c", 0.5, 0, 0.5], ["In", "4i", 0, 0.1683, 0], ["In", "4j", 0, 0.1681, 0.5]], "relaxed_in": "r²SCAN", "starting_structure": "a calculated one from the Alexandria database"}, "ground_state": {"method": "r²SCAN", "program": "our DFT code", "energy_above_hull_meV_per_atom": 15, "magnetic_order": "none"}, "run_times": {"this_property": ["Our DFT code, r²SCAN single point with Bader charges (12 atoms, 270 k-points): 13 s on 16 vCPUs (AMD EPYC)."]}}